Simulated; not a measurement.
{"formula": "Nd3MnBi5", "space_group": "P6_3/mcm", "property": "optical response and colour of a metal", "method": {"name": "r²SCAN+rVV10", "program": "our DFT code", "known_error": "In our tests on 21 metals, its reflectance near 633 nm missed the measured one by 4 percentage points in the median, but by 19 to 28 in copper, TiN and AuAl₂, and in an earlier test by 38 in VN."}, "notes": ["The spectrum is that of independent particles, without local fields or spin–orbit coupling. The free electrons' damping isn't calculated, but taken as 0.1 eV. The transitions between bands are smeared by 0.1 eV, and their lifetimes, which would smooth peaks and dips, are left out.", "A reflectance is a flat surface's at normal incidence, and the colour is that of its mirror reflection in daylight. They and ε are means over polarisations. The film is free-standing and has that mean ε, and the sunlight is AM1.5G. The sphere is far smaller than the wavelength, and a value for a range is a mean over photon energy.", "These are the figures of the magnetic order that is given, and can change much with that order. The plasma energy and colour can be far off if the moments are false. The 4f electrons of Nd are held in the core, so every transition from or to them is missing.", "The lowest plasmon is taken as the first energy at which ε₁ rises through zero with an ε₂ under 2, or under 5 if that zero is sharp. The strongest peak of energy loss can lie far higher. Over 8 eV ε₁ often grazes zero, so the plasmon can be many eV wide, and another zero could have counted. Its energy hasn't been tested against measurement.", "The remaining notes are on the crystal's structure and ground state.", "Nd is calculated as trivalent, with its 4f electrons held in the core, so their moment and levels are left out. Its PAW file is pslibrary's, regenerated with an added f projector that was set by agreement with VASP.", "The ground state's values with spin–orbit coupling are our DFT code's without it, plus the changes that VASP finds in r²SCAN, since our DFT code can't add it with our PAW files that hold 4f electrons in the core.", "r²SCAN+rVV10 can give a metal moments that are too large, or that the real one lacks, and can choose the wrong order."], "structure": {"cell": {"a": 9.62, "c": 6.438}, "sites": [["Nd", "6g", 0.3787, 0, 0.25], ["Mn", "2b", 0, 0, 0], ["Bi", "4d", "1/3", "2/3", 0], ["Bi", "6g", 0.7431, 0, 0.25]], "relaxed_in": "r²SCAN+rVV10", "starting_structure": "a measured one from the Crystallography Open Database"}, "values": {"unscreened_plasma_energy_of_free_electrons_eV": 3.34, "least_unscreened_plasma_energy_over_polarisations_eV": 2.23, "polarisation_of_plasmon_and_onset": "along c", "lowest_plasmon_eV": 14.47, "interband_onset_eV": null, "reflectance_percent": {"450 nm": 51, "550 nm": 54, "633 nm": 53, "650 nm": 53}, "permittivity_at_633_nm": {"ε1": 4.0, "ε2": 22}, "interband_ε2": {"0.5 eV": 64, "0.75 eV": 41, "1 eV": 21, "1.25 eV": 21, "1.5 eV": 23, "2 eV": 22, "3 eV": 16, "5 eV": 7.9}, "colour_CIELAB": {"L*": 78, "a*": -1, "b*": 2, "C*": 2}, "sunlight_absorbed_by_an_opaque_piece_percent": 44, "daylight_through_a_10_nm_film_percent": 21, "width_of_hyperbolic_range_eV": 0.0, "absorption_of_a_small_sphere_in_water_um2_per_um3": {"400 to 700 nm": 13, "700 to 1350 nm": 5.1}, "mean_interband_ε2_from_800_to_2500_nm": 32}, "ground_state": {"method": "r²SCAN+rVV10", "program": "our DFT code", "energy_above_hull_meV_per_atom": 76, "magnetic_order_without_4f_moments": "ferromagnetic"}, "notes_on_the_results": {"notes": ["The free electrons' plasma energy is 3.34 eV (2.2 across c and 4.8 along c). The plasmon is given for light polarised along c, where the crystal conducts best. That polarisation's ε₁ first rises through zero at 2.16 eV, but with an ε₂ of 18 that is too damped to count as a plasmon. The lowest zero that is sharp, or has little loss, is the plasmon at 14.47 eV.", "For light polarised along c, the ε₂ of the transitions between bands is already over 1 at 0.3 eV, the lowest energy that is looked at, so no onset is given. A clear window, in which it stays under 1 just above the plasmon, is looked for only where the plasmon lies under 5 eV.", "At 633 nm, by axis, ε is 7.1 + 23i across c and −2.2 + 20i along c. Depending on the polarisation, it reflects 52% across c and 56% along c, a contrast of 4 points.", "The absorption of a small sphere of it in water has no strong, clear peak between 0.5 and 5 eV, but rises to 67 μm² per μm³ by 5 eV. The sphere's plasmon needs ε₁ near −3.5 and a small ε₂.", "From 1.01 eV to 2.15 eV, ε₁ is negative for one polarisation and positive for another, and that is the widest of several such stretches. But to count as hyperbolic it has to be larger in size than ε₂ in both, and no such range is 0.05 eV wide. Within that stretch it comes nearest at 1.09 eV, where ε is 6.0 + 18i across c and −9.0 + 25i along c.", "The remaining notes are on the crystal's structure and ground state.", "Spin–orbit coupling takes the ground state's density of states at the Fermi level from 0.37 to 0.45 per eV per atom."]}, "run_times": {"this_property": ["Our DFT code, r²SCAN+rVV10 single point with independent-particle optics (18 atoms, 384 k-points, 309 bands, k·p interpolation between the k-points, spin-polarised): 4.0 min on 16 vCPUs (AMD EPYC)."]}}